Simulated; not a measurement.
{"formula": "Sr2GaAl7", "space_group": "P-4m2", "property": "orbital make-up of the electronic states", "method": {"name": "r²SCAN, with Löwdin's projections of the states", "program": "our DFT code", "known_error": "In our tests on 61 crystals, our DFT code and VASP agreed within 0.05 eV on a centre and 1 point on a share nine times in ten, but another choice of orbitals often changes a share by 10 to 60% of itself, and typically moves a centre by 0.1 eV, or by 0.3 for an early metal's d and 0.7 for a metal's p."}, "notes": ["Our DFT code projects the states on free atoms' orbitals, made orthogonal by Löwdin's method, and our own script averages over energy, so counts and shares are approximate.", "A shell's centre is the mean energy of the middle 80% of its filled states, over all its element's atoms, and its marks are the means around their 10% and 90% points. Its count includes its share of the bonds, so a formally empty shell has one too.", "Energies are from the Fermi level, and states are counted down to −17 eV. A shell may have gaps between its marks, so its centre is a mean and needn't be a level. Weight in a distant band can pull a mark far out, and the centre too.", "Densities of states are of both spins, and are converged to about 5%, except beside narrow peaks and in dips. Those at the Fermi level are averaged over about 0.1 eV, so beside a steep edge they take in its tail.", "The rest of the states lies in shells that aren't named, such as most elements' outer s, or in no orbital, as between the atoms. Most metals' empty p shells aren't projected on, so their neighbours' counts and shares take in part of that weight.", "The empty d shell of Sr is projected on for the shares, and not for the counts.", "The d shell of Sr is wide enough to take in part of the neighbours' states, so its weight at the Fermi level can be too high."], "structure": {"cell": {"a": 4.457, "c": 11.13}, "sites": [["Sr", "2g", 0, 0.5, 0.247], ["Ga", "1a", 0, 0, 0], ["Al", "1b", 0.5, 0.5, 0], ["Al", "1c", 0.5, 0.5, 0.5], ["Al", "1d", 0, 0, 0.5], ["Al", "2g", 0, 0.5, 0.6346], ["Al", "2g", 0, 0.5, 0.8697]], "relaxed_in": "r²SCAN", "starting_structure": "a calculated one from the Alexandria database"}, "values": {"filled_shells": {"Ga 4s": {"electrons_per_atom": 1.1, "centre_eV": -6.52, "lower_mark_eV": -9.4, "upper_mark_eV": -1.7}, "Ga 4p": {"electrons_per_atom": 2.3, "centre_eV": -3.37, "lower_mark_eV": -7.2, "upper_mark_eV": -1.0}, "Al 3p": {"electrons_per_atom": 2.4, "centre_eV": -3.16, "lower_mark_eV": -7.1, "upper_mark_eV": -0.9}}, "states_at_the_fermi_level_per_eV_per_atom": 0.22, "mean_states_per_eV_per_atom_in_ranges_from_the_fermi_level": {"−1.5 to 0 eV": 0.32, "−0.3 to 0 eV": 0.19, "0 to 0.3 eV": 0.23, "0 to 1.5 eV": 0.4}, "shares_at_the_fermi_level_percent": {"Al 3p": 56, "Sr 4d": 15, "Ga 4p": 6, "Ga 4s": 3, "the rest": 19}, "states_at_the_fermi_level_per_eV_per_atom_of_its_element": {"Sr 4d": 0.17, "Ga 4s": 0.075, "Ga 4p": 0.14, "Al 3p": 0.17}}, "ground_state": {"method": "r²SCAN", "program": "our DFT code", "energy_above_hull_meV_per_atom": 23, "magnetic_order": "none"}, "notes_on_the_results": {"notes": ["Within 1.5 eV of the Fermi level the density of states, per eV and atom and averaged over about 0.1 eV, is highest (0.63) at +0.85 eV. Within 1.5 eV of the Fermi level it is lowest (0.18) at −0.10 eV."]}, "run_times": {"this_property": ["Our DFT code, r²SCAN single point with density of states, 2 runs (10 atoms, 256 k-points, 1,350-point k-mesh for the density of states): 17 to 20 s each on 16 vCPUs (AMD EPYC).", "Of these, the runs added for the analysis of the shells (methods run: r²SCAN) used 4.5 vCPU-minutes.", "Of these, the runs added for the analysis of the Fermi level (methods run: r²SCAN) used 5.3 vCPU-minutes.", "A calculation may also rest on runs that weren't added for it."]}}